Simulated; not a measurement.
{"formula": "Au2SnS3", "space_group": "Cmc2_1", "property": "Pockels effect", "method": {"name": "r²SCAN perturbation theory for χ⁽²⁾, the Raman tensors and the Born charges, and r²SCAN+rVV10 finite displacements for the vibrations at Γ, in a clamped cell at 0 K and at low optical frequency", "program": "The DFT code, with our own scripts for combining those by Veithen, Gonze and Ghosez's formula", "known_error": "In our tests on three crystals whose gaps in r²SCAN are under 1.5 eV, CdSe's r was 0.9 times the measured one, GaAs's 1.4 times, and CuCl's had the wrong sign."}, "notes": ["r is in Voigt's notation, with x, y and z along a, b and c. Symmetry gives the entries that aren't listed, and all change sign in the inverted crystal.", "Each largest value is over all polarisations of the light and directions of the field. The field's sense, which isn't given, is the one that makes r positive, and its parts' signs follow that.", "A field E changes the refractive index n by −n³rE/2.", "Where a cation has a lone pair, as Pb, Bi and Sn can, r²SCAN can greatly overstate the polar distortion, as it did in PbTiO₃ and Sn₂P₂S₆.", "The values leave out spin–orbit coupling.", "The remaining notes are on the crystal's structure and ground state.", "The gap in r²SCAN+rVV10 is typically 20 to 30% too narrow, by our tests."], "caution": "The crystal's structure or ground state is in some doubt; see the notes after the results.", "values": {"largest_r_pm_per_V": 2.06, "largest_n3r_pm_per_V": 38.3, "largest_n3r_over_the_permittivity_along_the_field_pm_per_V": 4.34, "of_the_largest_r": {"light_polarised": "at θ = 57° from z and φ = 0° from x", "field": "at θ = 52° from z and φ = 0° from x", "electrons_part_pm_per_V": 1.48, "ions_part_pm_per_V": 0.58, "clamped_permittivity_along_the_field": 7.8, "vibrations_that_give_most": [{"frequency_cm-1": 270, "part_pm_per_V": 0.82, "kinetic_energy": "85% on S and 14% on Sn"}, {"frequency_cm-1": 344, "part_pm_per_V": -0.25, "kinetic_energy": "91% on S"}, {"frequency_cm-1": 96, "part_pm_per_V": 0.25, "kinetic_energy": "69% on S and 27% on Sn"}]}, "of_the_largest_n3r": {"light_polarised": "at θ = 73° from z and φ = 90° from x", "field": "at θ = 26° from z and φ = 90° from x", "refractive_index": 2.69, "r_pm_per_V": 1.97, "electrons_part_pm_per_V": 1.82, "ions_part_pm_per_V": 0.15, "vibrations_that_give_most": [{"frequency_cm-1": 270, "part_pm_per_V": 1.15, "kinetic_energy": "85% on S and 14% on Sn"}, {"frequency_cm-1": 344, "part_pm_per_V": -0.87, "kinetic_energy": "91% on S"}]}, "of_the_largest_n3r_over_the_permittivity": {"light_polarised": "along b", "field": "along c", "refractive_index": 2.691, "r_pm_per_V": 1.96, "electrons_part_pm_per_V": 1.72, "ions_part_pm_per_V": 0.24, "clamped_permittivity_along_the_field": 8.79, "vibrations_that_give_most": [{"frequency_cm-1": 270, "part_pm_per_V": 1.31, "kinetic_energy": "85% on S and 14% on Sn"}, {"frequency_cm-1": 344, "part_pm_per_V": -1.03, "kinetic_energy": "91% on S"}]}, "r_pm_per_V": {"r23": 1.96, "r13": 1.87, "r51": 1.78, "r42": 1.52, "r33": -0.18}, "electrons_parts_pm_per_V": {"r23": 1.72, "r13": 1.57, "r51": 1.18, "r42": 1.73, "r33": -0.26}, "ions_parts_pm_per_V": {"r23": 0.24, "r13": 0.31, "r51": 0.6, "r42": -0.21, "r33": 0.07}, "refractive_indices_for_light_polarised": {"along a": 2.326, "along b": 2.691, "along c": 2.682}}, "structure": {"cell": {"a": 11.494, "b": 8.135, "c": 6.391}, "sites": [["Au", "8b", 0.1495, 0.0057, 0], ["Sn", "4a", 0, 0.3532, 0.3381], ["S", "4a", 0, 0.3658, 0.7202], ["S", "8b", 0.1757, 0.2013, 0.2564]], "relaxed_in": "r²SCAN+rVV10", "starting_structure": "a calculated one from the Alexandria database"}, "ground_state": {"method": "r²SCAN+rVV10", "program": "dft", "energy_above_hull_meV_per_atom": 94, "magnetic_order": "none"}, "notes_on_the_results": {"notes": ["The electrons' response keeps r²SCAN's own gap, which is about 1.5 eV on its k-mesh, though a mesh can miss the band edges. The cell is clamped, as above its acoustic resonances, so the part that a piezoelectric strain adds is left out.", "The remaining notes are on the crystal's structure and ground state.", "The crystal's relaxation moved far from the starting structure.", "Learned potentials relaxed some other structures of this formula and put them higher, and DFT didn't calculate them, so one may still be lower."]}, "run_times": {"this_property": ["r²SCAN DFPT Raman tensors and χ⁽²⁾ with their ground state (12 atoms, 4×4×4 k-mesh, 6×6×6 k-mesh for the density and further k-points of its own for the field's response): 4.4 min on 16 vCPUs (Intel Xeon).", "r²SCAN+rVV10 finite-difference Γ-point phonons with their ground state (12 atoms, 105 k-points): 3.9 min on 16 vCPUs (Intel Xeon).", "r²SCAN DFPT permittivity and Born charges with their ground state (12 atoms, 105 k-points, further k-points of its own for the field's response): 70 s on 16 vCPUs (Intel Xeon).", "Together these used 2.5 vCPU-hours."]}}